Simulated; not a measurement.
{"title": "On ScF₃(100) at its fivefold site, one Sc atom takes 3 Br in exchange for the surface's halide", "sort": "ligand exchange", "process": "A model of a step in thermal atomic layer etching. Materials and reagents are varied systematically, so this pair needn't be a known or workable etch.", "surface": "ScF₃(100) at its fivefold site. The reacting atom is one of the top Sc atoms, chosen for its low coordination. It starts with 5 F as neighbours, of which no F is terminal.", "notation": "Each energy is that of its equation's right side less the left, so it's negative where energy is released. What isn't in square brackets is a gas.", "series": [{"series": "On fluorides and fluorinated surfaces, a metal atom takes 3 Br in exchange for the surface's halide", "what_changes": "the surface", "here": "ScF₃(100) at its fivefold site"}, {"series": "On ScF₃(100) at its fivefold site, one Sc atom takes 3 of an anionic ligand in exchange for the surface's halide", "what_changes": "the ligand", "here": "Br"}, {"series": "On ScF₃(100) at its fivefold site, one Sc atom takes one Br after another", "what_changes": "their number", "here": 3}, {"series": "On fluorides and fluorinated surfaces, a metal atom takes as many Br as its valence", "what_changes": "the surface", "here": "ScF₃(100) at its fivefold site"}], "method": {"slab": "The slab was cut from the crystal, at r²SCAN+rVV10's lattice, as a stoichiometric and nonpolar one whose ending the learned potential PET-MAD chose. Both its sides were relaxed in r²SCAN+rVV10 before its lowest atoms were held. For this record DFT relaxed all but the 35 held atoms of the slab's 120 (Sc₃₀F₉₀), in a periodic cell of 12.72 by 12.72 Å at 90° (1.62 nm²) that is 32.5 Å high.", "dft": "Plane-wave PAW DFT in our DFT code, with a cutoff of 570 eV (around which the plane waves fade out), the Γ point alone, Gaussian smearing of 0.02 eV and a dipole correction. Each gas is one molecule in a box, at the same cutoff. Structures were converged on r²SCAN+rVV10's own forces, to 0.03 eV/Å unless a doubt says otherwise, by our optimiser, in which a learned potential only chooses the next point. Each energy is then a single point with a search for lower electronic states, magnetic ones included. The values in HSE06-D3(BJ), rev-vdW-DF2, RPBE and ωB97M-V are such single points on r²SCAN+rVV10's structures, and not those methods' own minima or saddles. RPBE has no dispersion term, so can put a state that dispersion binds, as it does a large adsorbed molecule, far too high.", "search": "Each changed surface was searched with the potential PET-MAD-S 1.6, learned from r²SCAN without spin, with D3(BJ) added, in 432 to 528 relaxations from random starts, short hot dynamics, ligands placed anew and hops of anions. Only forms in which every ligand is whole and bonded to the reacting atom, and no other metal atom has moved by over 1.6 Å, were counted. Those counts include a deeper search, from new starts and with more moves of anions, for the surface with 2 Br on its Sc atom and 2 F fewer, the surface with 3 Br on its Sc atom and 3 F fewer and the surface without its Sc atom and 3 F. The vacancy was also searched without the limit on moves. More starts were then made from these states' forms and their relatives' (with other ligands, or more or fewer, on this slab or a like one), and most were first relaxed and ranked with a second learned potential. Such a start led DFT to the given form of [the surface without its Sc atom and 3 F] and [the surface without its Sc atom and 3 F, with its other metal atoms free to change sites]. This record's counts and times leave out that ranking, and the starts that weren't kept. Molecules' shapes and spins were searched with the learned potential OrbMol-v2. DFT relaxed the lowest one or few of each, and its own lowest is given. A lower form may exist.", "crystal": "The bulk crystal is ScF₃ in the space group Pm-3m, relaxed in r²SCAN+rVV10, with a 5×5×5 mesh of k-points."}, "known_errors": ["This sort missed our check against the temperatures at which chlorosilanes and TiCl₄ begin to etch fluoride powders, which tests only an order. Over 17 cases, the energy of an atom's whole removal from one flat face in r²SCAN+rVV10 put 28 of 38 like pairs (74%) in the measured order, where the mark was 75% and chance gives 50%. Those cases rest on seven slabs, and no other ligand or sort of surface was tested.", "A search with twice the effort and another seed led DFT to a form of one of the changed surfaces over 0.1 eV lower in 11 of 46 repeated cases (by up to 1.33 eV). Those repeats were made without any deeper search. On halides, slabs with 1.5 to 2.1 times the atoms changed 12 cases' energies by 0.076 eV on average (2.1% of their mean size), and by at most 0.22. VASP, on the same structures and where it found the same total moments, changed 26 cases' energies by 0.035 eV on average (1.3% of their mean size), and by at most 0.18. A finer k-mesh changed 24 cases' energies by 0.007 eV on average (0.2% of their mean size), and by at most 0.08.", "With two or more ligands on the atom, one search alone can miss a far lower form. ", "Molecules and crystals passed our check of the changes between like cases, against measured or tabulated enthalpies, which include the vibrations that these energies lack. r²SCAN+rVV10's mean errors, with their shares of the enthalpies' mean size, were 0.17 eV (5%) for 19 sublimations of halides, 0.10 eV (9%) for 13 gaseous dimers and adducts, 0.31 eV (33%) for 9 gas reactions that each exchange two to four F for Cl (half of it from InF₃ alone) and 0.33 eV (35%) for 4 reactions that form gaseous acetylacetonates. In the first two groups its values mostly lie above the enthalpies. On r²SCAN+rVV10's structures the four shares were 4, 8, 50 and 52% in HSE06-D3(BJ); 11, 10, 39 and 46% in rev-vdW-DF2; 43, 42, 41 and 53% in RPBE; 4, 5, 35 and 24% in ωB97M-V.", "Energies are electronic ones, extrapolated to no smearing, with no zero-point, thermal or entropy terms and no spin–orbit coupling. They hold for this slab and coverage, and the slab's size wasn't varied for this case.", "These are differences between minima. No barrier was calculated, nor any decomposition of the ligands, and each gas is the one written molecule, though some would condense or form larger ones."], "doubts": ["Some of these results are doubtful; see the notes after them."], "values": [{"quantity": "energy to take up the last ligand from its acid", "definition": "[the surface with 2 Br on its Sc atom and 2 F fewer] + HBr → [the surface with 3 Br on its Sc atom and 3 F fewer] + HF", "eV": {"r²SCAN+rVV10": 0.58, "HSE06-D3(BJ)": 0.57, "rev-vdW-DF2": 0.72, "RPBE": 1.12, "ωB97M-V": 0.57}, "agreement": "The 4 methods with dispersion agree on the sign, and span 0.15 eV, or 26% of r²SCAN+rVV10's value. RPBE, without dispersion, has the same sign as r²SCAN+rVV10."}, {"quantity": "energy for the atom to leave with its ligands", "definition": "[the surface with 3 Br on its Sc atom and 3 F fewer] → [the surface without its Sc atom and 3 F] + ScBr₃", "eV": {"r²SCAN+rVV10": 4.77, "HSE06-D3(BJ)": 5.11, "rev-vdW-DF2": 4.23, "RPBE": 2.95, "ωB97M-V": 4.94}, "agreement": "The 4 methods with dispersion agree on the sign, and span 0.88 eV, or 18% of r²SCAN+rVV10's value. RPBE, without dispersion, has the same sign as r²SCAN+rVV10."}, {"quantity": "energy for the atom to leave as its plain halide", "definition": "[the starting surface] → [the surface without its Sc atom and 3 F] + ScF₃", "eV": {"r²SCAN+rVV10": 5.04, "HSE06-D3(BJ)": 5.53, "rev-vdW-DF2": 4.78, "RPBE": 4.57, "ωB97M-V": 5.09}, "agreement": "The 4 methods with dispersion agree on the sign, and span 0.75 eV, or 15% of r²SCAN+rVV10's value. RPBE, without dispersion, has the same sign as r²SCAN+rVV10."}, {"quantity": "energy of the whole removal from this site", "definition": "[the starting surface] + 3 HBr → [the surface without its Sc atom and 3 F] + ScBr₃ + 3 HF", "eV": {"r²SCAN+rVV10": 5.33, "HSE06-D3(BJ)": 5.62, "rev-vdW-DF2": 5.25, "RPBE": 5.01, "ωB97M-V": 5.44}, "agreement": "The 4 methods with dispersion agree on the sign, and span 0.37 eV, or 7% of r²SCAN+rVV10's value. RPBE, without dispersion, has the same sign as r²SCAN+rVV10."}, {"quantity": "energy of the vacancy's healing", "definition": "[the surface without its Sc atom and 3 F] → [the surface without its Sc atom and 3 F, with its other metal atoms free to change sites]", "eV": {"r²SCAN+rVV10": -0.47, "HSE06-D3(BJ)": -0.46, "rev-vdW-DF2": -0.44, "ωB97M-V": -0.5}}, {"quantity": "energy of the whole removal from the bulk crystal", "definition": "[one Sc atom's share of the bulk crystal] + 3 HBr → ScBr₃ + 3 HF", "eV": {"r²SCAN+rVV10": 4.05, "HSE06-D3(BJ)": 3.79, "rev-vdW-DF2": 3.74, "RPBE": 2.92, "ωB97M-V": 4.14}, "agreement": "The 4 methods with dispersion agree on the sign, and span 0.40 eV, or 10% of r²SCAN+rVV10's value. RPBE, without dispersion, has the same sign as r²SCAN+rVV10."}, {"quantity": "energy to take up the last ligand from another reagent", "definition": "[the surface with 2 Br on its Sc atom and 2 F fewer] + SiBr₄ → [the surface with 3 Br on its Sc atom and 3 F fewer] + SiFBr₃", "eV": {"r²SCAN+rVV10": 0.03, "HSE06-D3(BJ)": 0.17, "rev-vdW-DF2": 0.24, "RPBE": 0.66, "ωB97M-V": 0.03}, "agreement": "The 4 methods with dispersion agree on the sign, and span 0.21 eV."}, {"quantity": "energy of the whole removal from this site by that reagent", "definition": "[the starting surface] + 3 SiBr₄ → [the surface without its Sc atom and 3 F] + ScBr₃ + 3 SiFBr₃", "eV": {"r²SCAN+rVV10": 3.68, "HSE06-D3(BJ)": 4.41, "rev-vdW-DF2": 3.81, "RPBE": 3.64, "ωB97M-V": 3.83}, "agreement": "The 4 methods with dispersion agree on the sign, and span 0.73 eV, or 20% of r²SCAN+rVV10's value. RPBE, without dispersion, has the same sign as r²SCAN+rVV10."}], "notes": ["In the search for the surface with 2 Br on its Sc atom and 2 F fewer, the learned potential met a form 0.12 eV below its own lowest, in which a ligand was no longer bonded to the reacting atom, and which DFT didn't calculate. That form was passed over, so the state may be metastable.", "In the search for the surface with 3 Br on its Sc atom and 3 F fewer, the learned potential met a form 0.63 eV below its own lowest, in which a ligand was no longer bonded to the reacting atom, and which DFT didn't calculate. That form was passed over, so the state may be metastable.", "The energies of leaving and removal are to the vacancy at the atom's own site. Adding the energy of healing gives them once its neighbours have moved. The healed form includes a wider rearrangement of the slab."], "states": {"about": "All of these are r²SCAN+rVV10's, unless a key names another method. An atom's number is its place in the cell, and a bonded neighbour is any atom within about 1.3 times the sum of the covalent radii. A slab's gap and edges are those of the whole thin slab at its k-points, surface states and underside included, so they aren't the material's own. Where a molecule has no bound empty level, its LUMO is a state of its box. The dipole is the whole cell's, and is positive where its positive end is on top. Numbers differ from state to state. Positions are those of the reacting atom, its ligands and their bonded neighbours, or of the atoms around a vacancy, with the vacuum along +z.", "each": [{"state": "the starting surface", "formula": "Sc₃₀F₉₀", "bonded_neighbours_Å": {"Sc23": "F70 1.92, F97 1.98, F98 1.99, F99 1.99, F92 1.99"}, "bonds_that_tie_it_to_the_surface_Å": {"Sc23": [1.92, 1.98, 1.99, 1.99, 1.99]}, "bader_charges_e": {"Sc23": 2.27}, "gap_eV": {"r²SCAN+rVV10": 5.96, "HSE06-D3(BJ)": 7.66}, "band_edges_from_the_vacuum_eV": {"r²SCAN+rVV10": {"highest_filled": -10.08, "lowest_empty": -4.12}, "HSE06-D3(BJ)": {"highest_filled": -11.18, "lowest_empty": -3.52}}, "dipole_e_Å": 0.01, "positions_Å": "Sc23 8.91 1.27 15.91; F70 8.82 1.41 13.99; F92 10.78 0.63 16.08; F97 9.55 3.12 16.28; F98 7.06 1.87 16.30; F99 8.31 -0.61 16.11"}, {"state": "the surface with 2 Br on its Sc atom and 2 F fewer", "formula": "Sc₃₀Br₂F₈₈", "other_starts_relaxed_by_dft_lie_higher_by_eV": [0.08, 0.33, 0.36], "bonded_neighbours_Å": {"Sc23": "F70 1.98, F97 1.99, F98 2.00, F92 2.03, Br120 2.74, Br119 2.77"}, "bonds_that_tie_it_to_the_surface_Å": {"Sc23": [1.98, 1.99, 2.0, 2.03]}, "ligands'_bonds_to_metal_atoms_Å": ["Br: Br119–Sc23 2.77, Br119–Sc30 2.66", "Br: Br120–Sc23 2.74, Br120–Sc26 2.73"], "rise_from_its_starting_place_Å": 0.01, "bader_charges_e": {"Sc23": 2.2, "Br119": -0.67, "Br120": -0.69, "sum over the ligands": -1.36}, "gap_eV": {"r²SCAN+rVV10": 4.37, "HSE06-D3(BJ)": 5.61}, "dipole_e_Å": 0.38}, {"state": "the surface with 3 Br on its Sc atom and 3 F fewer", "formula": "Sc₃₀Br₃F₈₇", "other_starts_relaxed_by_dft_lie_higher_by_eV": [0.0, 0.04, 0.46], "bonded_neighbours_Å": {"Sc23": "F97 1.96, F70 1.98, F92 2.01, Br118 2.70, Br120 2.78, Br119 2.80"}, "bonds_that_tie_it_to_the_surface_Å": {"Sc23": [1.96, 1.98, 2.01]}, "ligands'_bonds_to_metal_atoms_Å": ["Br: Br118–Sc22 2.65, Br118–Sc23 2.70", "Br: Br119–Sc23 2.80, Br119–Sc30 2.66", "Br: Br120–Sc23 2.78, Br120–Sc26 2.70"], "rise_from_its_starting_place_Å": 0.09, "bader_charges_e": {"Sc23": 2.15, "Br118": -0.68, "Br119": -0.66, "Br120": -0.69, "sum over the ligands": -2.04}, "gap_eV": {"r²SCAN+rVV10": 3.89, "HSE06-D3(BJ)": 5.08}, "band_edges_from_the_vacuum_eV": {"r²SCAN+rVV10": {"highest_filled": -7.5, "lowest_empty": -3.6}, "HSE06-D3(BJ)": {"highest_filled": -8.04, "lowest_empty": -2.96}}, "dipole_e_Å": 0.57, "positions_Å": "Sc22 10.56 5.59 15.99; Sc23 9.27 1.09 15.99; Sc26 4.69 2.73 16.03; Sc30 12.69 -0.06 16.08; F70 8.77 1.56 14.13; F92 11.06 0.77 15.15; F97 8.58 -0.73 15.77; Br118 9.74 3.42 17.27; Br119 10.92 0.15 18.05; Br120 6.80 1.51 17.19"}, {"state": "HBr", "formula": "HBr", "bonded_neighbours_Å": {"H1": "Br2 1.42"}, "bader_charges_e": {"H1": 0.13, "Br2": -0.13}}, {"state": "HF", "formula": "HF", "bonded_neighbours_Å": {"H1": "F2 0.92"}, "bader_charges_e": {"H1": 0.72, "F2": -0.72}}, {"state": "the surface without its Sc atom and 3 F", "formula": "Sc₂₉F₈₇", "other_starts_relaxed_by_dft_lie_higher_by_eV": [0.4, 0.5, 0.62, 0.79], "bonded_neighbours_Å": {"Sc13": "F39 1.91, F69 2.00, F68 2.00, F70 2.00, F61 2.01", "Sc25": "F100 1.99, F109 2.03, F77 2.04, F90 2.04, F99 2.08, F101 2.21", "Sc23": "F97 2.00, F108 2.01, F95 2.02, F71 2.03, F92 2.11, F96 2.16", "Sc24": "F74 1.98, F98 2.00, F94 2.00, F108 2.13, F97 2.13, F99 2.14", "Sc28": "F86 2.00, F105 2.01, F106 2.03, F89 2.04, F109 2.11, F100 2.14", "F95": "Sc23 2.02, Sc22 2.11", "F90": "Sc25 2.04, Sc29 2.09"}, "gap_eV": {"r²SCAN+rVV10": 5.6, "HSE06-D3(BJ)": 7.32}, "dipole_e_Å": 0.18, "positions_Å": "Sc13 8.92 1.25 11.89; Sc23 7.74 -3.77 15.88; Sc24 6.18 -6.68 15.83; Sc25 3.96 2.60 15.89; Sc28 1.01 4.07 15.81; F90 2.55 1.25 15.30; F95 9.05 -5.18 15.27"}, {"state": "ScBr₃", "formula": "ScBr₃", "bonded_neighbours_Å": {"Sc1": "Br3 2.42, Br4 2.42, Br2 2.42"}, "bader_charges_e": {"Sc1": 1.89, "Br2": -0.63, "Br3": -0.63, "Br4": -0.63}, "homo_lumo_gap_eV": {"r²SCAN+rVV10": 3.64, "HSE06-D3(BJ)": 4.53}, "positions_Å": "Sc1 8.56 7.75 8.11; Br2 9.81 6.92 6.21; Br3 6.20 7.26 8.32; Br4 9.67 9.08 9.80"}, {"state": "ScF₃", "formula": "ScF₃", "bonded_neighbours_Å": {"Sc1": "F3 1.84, F4 1.84, F2 1.84"}, "bader_charges_e": {"Sc1": 2.16, "F4": -0.72}}, {"state": "the surface without its Sc atom and 3 F, with its other metal atoms free to change sites", "formula": "Sc₂₉F₈₇", "other_starts_relaxed_by_dft_lie_higher_by_eV": [0.77, 0.79, 0.99, 1.0, 1.0, 1.1, 1.26], "bonded_neighbours_Å": {"Sc29": "F69 1.92, F96 1.96, F97 2.02, F91 2.02, F95 2.12", "F95": "Sc22 2.11, Sc29 2.12", "F69": "Sc29 1.92, Sc13 2.10", "F97": "Sc29 2.02, Sc23 2.17", "F96": "Sc29 1.96, Sc25 2.12", "F91": "Sc29 2.02, Sc26 2.12", "Sc26": "F81 1.95, F103 2.03, F104 2.04, F98 2.08, F109 2.09, F91 2.12", "Sc21": "F63 1.96, F105 2.04, F93 2.07, F107 2.10, F108 2.10, F92 2.10"}, "gap_eV": {"r²SCAN+rVV10": 5.53, "HSE06-D3(BJ)": 7.13}, "dipole_e_Å": 1.14}, {"state": "SiBr₄", "formula": "SiBr₄", "bonded_neighbours_Å": {"Si1": "Br4 2.19, Br3 2.19, Br5 2.19, Br2 2.19"}, "bader_charges_e": {"Si1": 2.72, "Br5": -0.68}}, {"state": "SiFBr₃", "formula": "SiBr₃F", "bonded_neighbours_Å": {"Si1": "F2 1.58, Br3 2.18, Br4 2.18, Br5 2.18"}, "bader_charges_e": {"Si1": 2.94, "F2": -0.86, "Br5": -0.69}}]}, "notes_on_the_results": {"doubts": ["In the surface without its Sc atom and 3 F, 3 atoms that lay over 6 Å from the site have moved by over 0.9 Å, so its energy includes a wider rearrangement, and may depend on the cell.", "Against the bulk crystal the vacancy costs 1.28 eV in r²SCAN+rVV10 but 1.83 in HSE06-D3(BJ), so its form may be peculiar to the former."]}, "run_times": ["r²SCAN+rVV10 relaxation in our DFT code, with the learned potential PET-MAD choosing the steps, 23 runs (116 to 120 atoms): 44 to 214 s each on 16 vCPUs (AMD EPYC, AMD EPYC 9755, Intel Xeon).", "r²SCAN+rVV10 single point in our DFT code, with a search for lower electronic states, 23 runs (116 to 120 atoms): 87 to 411 s each on 16 vCPUs (AMD EPYC, AMD EPYC 9755, Intel Xeon).", "search for low forms with the learned potential PET-MAD and D3(BJ), 7 runs (116 to 120 atoms): 915 to 3,304 s each on 16 vCPUs (AMD EPYC, Intel Xeon).", "search for low forms with the learned potential PET-MAD and D3(BJ), 3 runs (116 to 120 atoms): 1,536 to 3,007 s each on 32 vCPUs (AMD EPYC).", "rev-vdW-DF2 single point in our DFT code, with a search for lower electronic states, 5 runs (116 to 120 atoms): 55 to 125 s each on 16 vCPUs (AMD EPYC, AMD EPYC 9755, Intel Xeon).", "RPBE single point in our DFT code, with a search for lower electronic states, 5 runs (116 to 120 atoms): 38 to 135 s each on 16 vCPUs (AMD EPYC, AMD EPYC 9755, Intel Xeon).", "HSE06-D3(BJ) single point in our DFT code, with a search for lower electronic states, 3 runs (116 to 120 atoms): 18 to 24 s each on one H100.", "ωB97M-V single point in our DFT code, with a search for lower electronic states (120 atoms): 54 s on one H200.", "HSE06-D3(BJ) single point in our DFT code, with a search for lower electronic states, 2 runs (120 atoms): 848 to 883 s each on 16 vCPUs (Intel Xeon).", "ωB97M-V single point in our DFT code, with a search for lower electronic states, 2 runs (120 atoms): 3,702 to 4,412 s each on 16 vCPUs (Intel Xeon).", "search for a molecule's low forms with the learned potential OrbMol-v2, 6 runs (2 to 5 atoms): 9 to 16 s each on 8 vCPUs (AMD EPYC, Intel Xeon).", "r²SCAN+rVV10 relaxation of a molecule in our DFT code, with the learned potential OrbMol-v2 choosing the steps, 6 runs (2 to 5 atoms): 12 to 17 s each on 16 vCPUs (AMD EPYC).", "r²SCAN+rVV10 single point of a molecule in our DFT code, with a search for lower electronic states, 6 runs (2 to 5 atoms): 32 to 76 s each on 8 vCPUs (AMD EPYC, Intel Xeon).", "rev-vdW-DF2 single point of a molecule in our DFT code, with a search for lower electronic states, 6 runs (2 to 5 atoms): 18 to 54 s each on 8 vCPUs (AMD EPYC, Intel Xeon).", "RPBE single point of a molecule in our DFT code, with a search for lower electronic states, 6 runs (2 to 5 atoms): 9 to 21 s each on 8 vCPUs (AMD EPYC, Intel Xeon).", "HSE06-D3(BJ) single point of a molecule in our DFT code, with a search for lower electronic states, 3 runs (2 to 4 atoms): 19 to 24 s each on 8 vCPUs (AMD EPYC).", "ωB97M-V single point of a molecule in our DFT code, with a search for lower electronic states, 3 runs (2 to 4 atoms): 59 to 66 s each on 8 vCPUs (AMD EPYC).", "ωB97M-V single point in our DFT code, with a search for lower electronic states, 2 runs (116 atoms): 52 to 58 s each on one H100.", "HSE06-D3(BJ) single point of a molecule in our DFT code, with a search for lower electronic states (4 atoms): 33 s on 16 vCPUs (Intel Xeon).", "ωB97M-V single point of a molecule in our DFT code, with a search for lower electronic states (4 atoms): 135 s on 16 vCPUs (Intel Xeon).", "HSE06-D3(BJ) single point of a molecule in our DFT code, with a search for lower electronic states, 2 runs (5 atoms): 11 s each on one H200.", "ωB97M-V single point of a molecule in our DFT code, with a search for lower electronic states (5 atoms): 17 s on one H100.", "ωB97M-V single point of a molecule in our DFT code, with a search for lower electronic states (5 atoms): 17 s on one H200.", "r²SCAN+rVV10 single point of the bulk crystal in our DFT code, with a search for lower electronic states (4 atoms): 5 s on 16 vCPUs (AMD EPYC).", "rev-vdW-DF2 single point of the bulk crystal in our DFT code, with a search for lower electronic states (4 atoms): 4 s on 16 vCPUs (AMD EPYC).", "RPBE single point of the bulk crystal in our DFT code, with a search for lower electronic states (4 atoms): 5 s on 16 vCPUs (AMD EPYC).", "HSE06-D3(BJ) single point of the bulk crystal in our DFT code, with a search for lower electronic states (4 atoms): 13 s on one H200.", "ωB97M-V single point of the bulk crystal in our DFT code, with a search for lower electronic states (4 atoms): 16 s on one H200."]}